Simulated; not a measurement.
{"formula": "Gd2CoSn4", "space_group": "Amm2", "property": "magnetic ground state among collinear orders", "method": {"name": "r²SCAN", "program": "dft", "known_error": "On metals of V to Ni other than oxides and halides in our tests, it told rightly whether a magnet has a net moment or is an antiferromagnet in 82 of 96, made strong magnets' net moments 14% too large on average, and gave moments to 13 of 22 that have no magnetic order. Its competing phases and elements may have used any of our builds. Put on one zero, their energies agreed within 0.13 meV per atom in nine of ten, but about one magnetic run in fifty ended in another state."}, "notes": ["The moments are spins alone, and a site's is that within a sphere whose radius is about 0.4 of its atom's shortest bond.", "A label such as Gd1 counts that element's sites, in the structure's order.", "The values with spin–orbit coupling rest on a further run, with no atom moved and the spins started along c. All the others leave it out.", "r²SCAN puts the magnetic metals Cr, Fe and Co too low in energy beside many of their compounds, so one that has been made can seem unstable, most of all where that element is among its competing phases.", "Plain r²SCAN's moments in the antiferromagnetic metals that we tested were about right where the measured ones are large, but 1 to 2 μB too high where those are about 2 μB or less. Plain r²SCAN also gives moments, small or large, to many metals that have no magnetic order."], "caution": "Some of these results are doubtful; see the notes after them.", "values": {"magnetic_order": "antiferromagnetic", "kind_of_order_is_decided_in_this_method": false, "net_moment_μB_per_formula_unit": 0.0, "site_moments_μB": {"Gd1": [7.15, -7.15], "Gd2": [7.19, -7.19], "Co": [0.85, -0.85]}, "with_spin_orbit": {"sizes_of_spin_moments_μB": {"Gd": 7.14, "Co": 0.86}}, "without_it_on_the_same_k_points": {"sizes_of_spin_moments_μB": {"Gd": 7.17, "Co": 0.87}}, "list_of_orders": [{"order": "the ground state's order (spins opposed in half of the Co–Co pairs at 4.46 Å, none of the Gd1–Gd2 pairs at 4.18 Å, all of the Co–Gd1 pairs at 3.47 Å and half at 5.51 Å)", "energy_meV_per_magnetic_atom": -18.4}, {"order": "spins opposed in half of the Co–Co pairs at 4.46 Å, all of the Gd1–Gd2 pairs at 4.18 Å, all of the Co–Gd1 pairs at 3.47 Å and half at 5.51 Å", "energy_meV_per_magnetic_atom": -17.3}, {"order": "spins opposed in half of the Co–Co pairs at 4.46 Å, half of the Gd1–Gd2 pairs at 4.18 Å, all of the Co–Gd1 pairs at 3.47 Å and all at 5.51 Å", "energy_meV_per_magnetic_atom": -14.2}, {"order": "spins opposed in all of the Co–Co pairs at 4.46 Å, half of the Gd1–Gd2 pairs at 4.18 Å, all of the Co–Gd1 pairs at 3.47 Å and half at 5.51 Å (0.7 μB on Co)", "energy_meV_per_magnetic_atom": -8.7}, {"order": "Co opposed to Gd (spins opposed in none of the Co–Co pairs at 4.46 Å, none of the Gd1–Gd2 pairs at 4.18 Å, all of the Co–Gd1 pairs at 3.47 Å and all at 5.51 Å)", "energy_meV_per_magnetic_atom": 0}]}, "structure": {"cell": {"a": 4.45, "b": 4.459, "c": 17.035}, "sites": [["Gd", "2a", 0, 0, 0], ["Gd", "2b", 0.5, 0, 0.209], ["Co", "2a", 0, 0, 0.7959], ["Sn", "2a", 0, 0, 0.363], ["Sn", "2a", 0, 0, 0.6516], ["Sn", "2b", 0.5, 0, 0.5389], ["Sn", "2b", 0.5, 0, 0.8616]], "relaxed_in": "r²SCAN", "starting_structure": "a calculated one, made by putting other elements into a structure from the Materials Project or the Crystallography Open Database and relaxing it with the learned potential PET-OMat"}, "ground_state": {"method": "r²SCAN", "program": "dft", "energy_above_hull_meV_per_atom": 35}, "notes_on_the_results": {"notes": ["By their coarse meshes of k-points, the list's energies can be several meV off.", "The magnetic order is undecided, since the lowest states are too close to rank with confidence. One of them has a net moment of 1.1 μB per formula unit, and the values are for another. Co spins are opposed in half of the Co–Co pairs at 4.45 Å and in all at 6.30 Å. Gd spins are parallel out to 4.20 Å, and opposed in half of the Gd1–Gd1 pairs at 4.45 Å and in half of the Gd2–Gd2 pairs at 4.45 Å.", "This is the lowest state found from 16 collinear starts. The list's distances and energies, per Gd or Co atom, are from rougher runs with fewer k-points, on the structure relaxed from parallel spins. With the two compared states relaxed and with the full k-points, this state lies 15.8 meV per Gd or Co atom below the state that parallel spins led to. Some spins of a parallel start turned over by themselves, so there is no relaxed parallel state to compare with. The list leaves out further states, from −13.8 up.", "In its magnetic order, a distortion shifts atoms by up to 0.02 Å, which is averaged out in the structure that is given."]}}